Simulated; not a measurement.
{"fragment": "RuCl3", "formula": "RuCl3", "face": "Ru(0001)", "about": "Part of a network of reactions for the thermal atomic layer deposition of Ru on itself. The slab was cut from the crystal at rev-vdW-DF2's lattice (a = 2.711, c = 4.276 Å), and is 6.4 Å thick, with its lowest 50% of atoms held. In rev-vdW-DF2's tests of this slab with Cl, CO and an adatom, a finer k-mesh than the energies' moved an energy of adsorption by up to 0.01 eV (0.5%), a wider cell (where the site was the same) by 0.01 eV (0.6%), and more held layers by 0.07 eV (3.3%), where the percentages are of those energies' mean size.", "method": "Plane-wave PAW DFT. rev-vdW-DF2 made the structures and vibrations, from starts that learned potentials proposed, and r²SCAN+rVV10, optB88-vdW and RPBE are single points on those structures. optB88-vdW is close kin to rev-vdW-DF2, so their agreement shows little, and RPBE has no dispersion, so it binds large fragments too weakly. A star marks what is adsorbed. Each fragment is alone in its cell on a clean face, where a film that grows is crowded and rough. Energies are electronic, with no zero-point energy unless they say so. The slab is Ru64, with its lowest 32 atoms held, in a cell of 1.02 nm² by 25 Å, with a dipole correction. Its k-mesh is 2×2 shifted for structures and 3×3 shifted for energies, which are extrapolated from a Gaussian smearing of 0.2 eV. Each energy had a search for lower electronic states. rev-vdW-DF2's also tested for a magnet, and the other methods have spin only where it found one. Free molecules and solids were relaxed in rev-vdW-DF2 too, in cells and meshes of their own, and each method has one cutoff for them and the slab. Atoms count as bonded within 1.22 times the sum of their covalent radii plus 0.1 Å, and hollows of different stacking aren't told apart. Wavenumbers are with the slab held still, so by the reduced mass the stretch of a bond to one of its atoms is too low, by up to about half where that atom is much the lighter.", "search": "The learned potential PET-MAD relaxed 112 starts, which were made by docking it at random sites. It then tried 64 changes to the lowest. Another learned potential relaxed 144 more starts. DFT relaxed 5 of the proposed structures.", "known_errors": ["Against 9 binding energies of H, O and small molecules on Ru, Rh and Ir, derived from measurements, the mean absolute error was 0.33 eV (29% of the mean size) in rev-vdW-DF2, 0.49 (43%) in r²SCAN+rVV10, 0.33 (29%) in optB88-vdW and 0.29 (25%) in RPBE. In rev-vdW-DF2, all of them were too strong. RPBE's error is mostly that of NH₃ and two alkanes, which it binds too weakly or not at all. In rev-vdW-DF2, 7 differences between them of over 0.2 eV (0.61 on average) were 25% off, and 100% had the right sign. So rev-vdW-DF2 missed our pass mark (0.2 eV and 25%, with differences under 50% off and 85% right in sign). Trends between faces are barely tested. No measured case had a halogen, a precursor or a large ligand, or was on Mo or a compound.", "In all 26 whole reactions that were checked against tabulated enthalpies (of metal halides, carbonyls and RuO₄), all four methods put the way from the gaseous precursor to the film too far uphill, by a mean 1.6 to 1.9 eV a molecule (47% to 57% of the mean size). Their spread doesn't show this error, and how it's shared among the steps is unknown.", "A random 75 early fragments were searched again, about three times as hard and from another seed. In rev-vdW-DF2 that found a state over 0.1 eV lower (3% of a mean formation energy) in 6 of them, by at most 0.8 eV. The larger ones among them had had about 50 to 65 starts on PET-MAD, where later ones have 112."], "first_starts_that_became_something_else_on_PET-MAD": {"RuCl2* + Cl*": 92, "RuCl* + 2 Cl*": 2}, "adsorption_energy_eV": {"reaction": "RuCl3(g) → RuCl3*", "unpaired_electrons_in_the_gas": 3, "rev-vdW-DF2": -5.29, "r²SCAN+rVV10": -5.27, "optB88-vdW": -5.16, "RPBE": -3.31, "range": "1.98 eV, 42% of their mean size (0.13 eV without RPBE)", "signs": "agree"}, "formation_energy_eV": {"reaction": "Ru(solid) + 3 HCl(g) → RuCl3* + 1.5 H2(g)", "rev-vdW-DF2": -2.56, "r²SCAN+rVV10": -2.92, "optB88-vdW": -2.72, "RPBE": -1.11, "range": "1.81 eV, 78% of their mean size (0.36 eV without RPBE)", "signs": "agree"}, "desorption": {"about": "Whole, by detailed balance with an ideal gas, assuming that every collision sticks with no barrier, on 15 sites a nm². It may react sooner. The adsorbate's atoms vibrate harmonically on a rigid slab, with imaginary modes and those under 50 cm⁻¹ raised to that, which understates the entropy of what is loosely bound.", "°C": [200, 300, 400], "rev-vdW-DF2_zero_point_change_on_adsorbing_eV": 0.02, "free_energy_of_adsorption_at_10_Pa_eV": {"rev-vdW-DF2": [-3.87, -3.58, -3.31], "r²SCAN+rVV10": [-3.85, -3.57, -3.29], "optB88-vdW": [-3.74, -3.46, -3.18], "RPBE": [-1.89, -1.6, -1.33]}, "log10_rate_constant_per_s": {"rev-vdW-DF2": [-37.4, -27.8, -21.1], "r²SCAN+rVV10": [-37.2, -27.6, -20.9], "optB88-vdW": [-36.1, -26.7, -20.2], "RPBE": [-16.3, -10.4, -6.3], "range": [21.1, 17.4, 14.8], "range_without_RPBE": [1.3, 1.1, 0.9]}}, "in_rev-vdW-DF2": {"bonded": "Ru to 3 Ru; Cl to 1 Ru (×2); Cl to 2 Ru", "bonds_to_the_slab_Å": {"Ru1–Ru(s)": [2.4, 2.61, 2.74], "Cl2–Ru(s)": [2.44], "Cl3–Ru(s)": [2.42], "Cl4–Ru(s)": [2.51, 2.55]}, "own_bonds_Å": {"Ru1–Cl2": 2.34, "Ru1–Cl3": 2.61, "Ru1–Cl4": 2.42}, "bader_charge_e": -0.93, "bader_charges_e": {"Ru1": 0.42, "Cl2": -0.44, "Cl3": -0.46, "Cl4": -0.45}, "work_function_eV": {"clean": 5.3, "with_it": 5.15}, "d_band_centre_of_the_bonded_atoms_when_clean_eV": -1.46, "largest_move_of_a_slab_atom_Å": 0.07, "wavenumbers_cm-1": "23 51 62 73 106 119 174 189 194 210 227 270", "poses_and_their_eV_above_it_on_the_structures_mesh": [["Ru to 3 Ru; Cl to 1 Ru (×2); Cl to 2 Ru", 0.0], ["Ru to 3 Ru; Cl to 2 Ru (×2)", 0.12]], "structure_Å": "Ru1 0.00 0.00 2.05; Cl2 0.51 2.26 2.38; Cl3 2.29 -1.22 2.33; Cl4 -1.23 -2.08 2.13; Ru(s) 1.47 0.49 -0.05; Ru(s) 0.13 -1.81 -0.01; Ru(s) -1.25 0.52 0.07; Ru(s) 0.14 2.89 0.05; Ru(s) 2.85 -1.83 0.06; Ru(s) -2.59 -1.84 0.03"}, "doubts": ["Some of these results are doubtful; see the notes after them."], "notes_on_the_results": {"doubts": ["In DFT 3 of its 5 starts didn't stay whole, and the lowest of those became RuCl2* + Cl*, so this minimum may be a high and short-lived one, whose energy is no guide to how strongly the face binds it."]}, "run_times": ["a search for a fragment's poses with the learned potential PET-MAD (68 atoms): 420 s on 16 vCPUs (AMD EPYC).", "relaxations with a learned potential, and not DFT (68 atoms): 19 s on one shared H100.", "rev-vdW-DF2 relaxation of a slab, 6 runs (64 to 68 atoms): 29 to 491 s each on 16 vCPUs (AMD EPYC).", "rev-vdW-DF2 single point on a slab, with a search for lower electronic states, 3 runs (64 to 68 atoms): 18 to 384 s each on 16 vCPUs (AMD EPYC).", "r²SCAN+rVV10 single point on a slab, with a search for lower electronic states, 2 runs (64 to 68 atoms): 115 to 166 s each on 16 vCPUs (AMD EPYC).", "optB88-vdW single point on a slab, with a search for lower electronic states, 2 runs (64 to 68 atoms): 35 to 52 s each on 16 vCPUs (AMD EPYC).", "RPBE single point on a slab, with a search for lower electronic states, 2 runs (64 to 68 atoms): 31 to 52 s each on 16 vCPUs (AMD EPYC).", "rev-vdW-DF2 force constants of an adsorbate by finite differences in the DFT code (68 atoms): 373 s on 16 vCPUs (AMD EPYC)."]}